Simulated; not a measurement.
{"formula": "Na2Li3CuO4", "space_group": "C2/m", "property": "electric field gradients and quadrupole couplings", "method": {"name": "r²SCAN", "program": "dft", "known_error": "In our tests on 74 crystals, 83 quadrupole couplings of various elements lay typically 10% from the measured ones, and within 25% four times in five, though small ones can be far off."}, "notes": ["The gradients are for atoms at rest. Vzz is the tensor's principal value of largest size. A coupling is the size of eQVzz/h, for the isotope's tabulated quadrupole moment Q (Stone, IAEA, INDC(NDS)-0833, 2021). A site's number counts its element's sites in the structure's order.", "The remaining notes are on the crystal's structure and ground state.", "In our tests on oxides and fluorides of Cu or Ag that is beyond divalent, the gap in r²SCAN was typically 45 to 65% narrower than HSE06's, which may itself be too wide."], "structure": {"cell": {"a": 4.805, "b": 9.488, "c": 5.108, "beta": 110.53}, "sites": [["Na", "4g", 0, 0.3146, 0], ["Li", "2a", 0, 0, 0], ["Li", "4h", 0, 0.2135, 0.5], ["Cu", "2d", 0, 0.5, 0.5], ["O", "8j", 0.2429, 0.1361, 0.2884]], "relaxed_in": "r²SCAN", "starting_structure": "a calculated one, made by putting other elements into a structure from the Materials Project or the Crystallography Open Database and relaxing it with the learned potential PET-OMat"}, "values": {"sites": {"Na": {"Vzz_1e21_V_per_m2": -2.32, "asymmetry": 0.32, "isotope": "23Na", "quadrupole_coupling_size_MHz": 5.82, "highest_NQR_line_MHz": 2.96}, "Li1": {"Vzz_1e21_V_per_m2": 0.57, "asymmetry": 0.3, "isotope": "7Li", "quadrupole_coupling_size_MHz": 0.548, "highest_NQR_line_MHz": 0.278}, "Li2": {"Vzz_1e21_V_per_m2": 0.173, "asymmetry": 0.48, "isotope": "7Li", "quadrupole_coupling_size_MHz": 0.167, "highest_NQR_line_MHz": 0.087}, "Cu": {"Vzz_1e21_V_per_m2": -7.9, "asymmetry": 0.03, "Vzz_axis": "at 89° to its shortest bond (to O)", "isotope": "63Cu", "quadrupole_coupling_size_MHz": 42.0, "highest_NQR_line_MHz": 21.0}, "O": {"Vzz_1e21_V_per_m2": 11.6, "asymmetry": 0.39, "isotope": "17O", "quadrupole_coupling_size_MHz": 7.18, "highest_NQR_line_MHz": 2.09}}}, "ground_state": {"method": "r²SCAN", "program": "dft", "energy_above_hull_meV_per_atom": 43, "magnetic_order": "none"}, "notes_on_the_results": {"notes": ["By Löwdin's projections, Cu's d orbitals hold 9.17 electrons, and dxy + dx²−y² − (dxz + dyz)/2 − dz² is −0.65, with z along the axis of Vzz. These counts move charge from anions to cations, so they compare only between sites with like neighbours, and to about 0.03 electron. A positive imbalance makes Vzz more positive, but uneven p orbitals, which aren't counted, often outweigh it."]}, "run_times": {"this_property": ["r²SCAN single point with electric field gradients (10 atoms, 360 k-points): 18 s on 4 vCPUs (Intel Xeon).", "r²SCAN single point (10 atoms, 360 k-points): 25 s on 4 vCPUs (Intel Xeon).", "Together these used 2.9 vCPU-minutes."]}}